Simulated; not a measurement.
{"formula": "RbKHgCl4", "space_group": "P2_1/m", "property": "relaxed structure and formation energy", "method": {"name": "r²SCAN+rVV10", "program": "dft"}, "notes": ["A learned potential took the relaxation's first steps, and DFT finished it. No distortion of lower symmetry was looked for, except any that an order of spins or orbitals brings, so the crystal may be unstable against one.", "The values with spin–orbit coupling rest on a further run, with no atom moved. All the others leave it out.", "The hull is built from a list of measured and predicted phases of these elements, in the same method. Most of those were relaxed by a learned potential and then loosely by DFT, which in a few left the potential's cell as it was.", "A label such as Cl1 counts that element's sites, in the structure's order.", "The formation energy is relative to bcc Rb, bcc K, solid Hg and Cl₂ molecules.", "Our list of phases has no other structure of this formula, so none was compared.", "The gap of a halide in r²SCAN+rVV10 is typically 25 to 35% too narrow, by our tests."], "structure": {"cell": {"a": 7.284, "b": 7.045, "c": 8.851, "beta": 107.7}, "sites": [["Rb", "2e", 0.2449, 0.25, 0.0556], ["K", "2e", 0.2228, 0.25, 0.5602], ["Hg", "2e", 0.7572, 0.25, 0.6821], ["Cl", "2e", 0.5547, 0.25, 0.4016], ["Cl", "2e", 0.5774, 0.25, 0.8795], ["Cl", "4f", -0.007, 0.0112, 0.2576]], "relaxed_in": "r²SCAN+rVV10", "before_relaxation": {"source": "a calculated one from the Alexandria database", "space_group": "P2_1/m", "cell": {"a": 7.6, "b": 7.419, "c": 9.083, "beta": 107.58}, "sites": [["Rb", "2e", 0.2494, 0.25, 0.0573], ["K", "2e", 0.2124, 0.25, 0.5559], ["Hg", "2e", 0.7502, 0.25, 0.6826], ["Cl", "2e", 0.5468, 0.25, 0.4083], ["Cl", "2e", 0.5595, 0.25, 0.8663], ["Cl", "4f", 0.0086, 0.0033, 0.2577]]}}, "values": {"formation_energy_eV_per_atom": -1.666, "energy_above_hull_meV_per_atom": 42, "cohesive_energy_eV_per_atom": 2.77, "band_gap_eV": 3.22, "gap_is_direct": true, "least_direct_gap_eV": 3.22, "density_g_per_cm3": 3.58, "volume_Å3_per_atom": 30.91, "magnetic_order": "none", "formation_energy_with_spin_orbit_eV_per_atom": -1.666, "band_gap_with_spin_orbit_eV": 3.21, "least_direct_gap_with_spin_orbit_eV": 3.21, "dimensions_of_bonding": 3, "is_polar": false, "nearest_neighbours_Å": {"Hg–Cl": 2.47, "K–Cl": 3.14, "Rb–Cl": 3.2}, "neighbours": {"Rb": "8 Cl at 3.20 to 3.74 Å", "K": "8 Cl (6 at 3.14 to 3.20 and 2 at 3.85 Å) and 2 Hg at 3.71 and 3.86 Å", "Hg": "4 Cl (1 at 2.47, 1 at 2.48 and 2 at 2.53 Å) [HgCl₄ tetrahedron, angles 93 to 115°]", "Cl1": "1 Hg at 2.47 Å, 3 K (1 at 3.14 and 2 at 3.85 Å) and 1 Rb at 3.20 Å", "Cl2": "1 Hg at 2.48 Å, 1 K at 3.20 Å and 3 Rb (1 at 3.25 and 2 at 3.74 Å)", "Cl3": "1 Hg at 2.53 Å, 2 K at 3.16 and 3.17 Å and 2 Rb at 3.34 and 3.37 Å"}, "lowest_mixture_of_other_formulas": [{"formula": "RbHgCl3", "space_group": "Pnma", "share_of_atoms": 0.476, "formation_energy_eV_per_atom": -1.474, "structure_is_by_analogy": true}, {"formula": "K4HgCl6", "space_group": "R-3c", "share_of_atoms": 0.349, "formation_energy_eV_per_atom": -1.914, "structure_is_by_analogy": true}, {"formula": "Rb3KHgCl6", "space_group": "R-3c", "share_of_atoms": 0.175, "formation_energy_eV_per_atom": -1.933, "structure_is_by_analogy": true}], "energy_above_that_mixture_meV_per_atom": 42}, "notes_on_the_results": {"notes": ["No moments survive from a start with parallel spins.", "The band gap is direct, at Γ."], "on_the_method": {"known_error": "On compounds with a large volume per atom in our tests, it missed measured formation enthalpies by 0.06 eV per atom and volumes by 1.7% on average. Its competing phases and elements may have used any of our builds. Put on one zero, their energies agreed within 0.13 meV per atom in nine of ten, but about one magnetic run in fifty ended in another state."}}, "run_times": {"relaxation_and_ground_state": ["The learned potential PET-MAD, first guess at the structure, which DFT may not use (14 atoms): 12 s on 4 vCPUs (AMD EPYC).", "r²SCAN+rVV10 single point, 2 runs (14 atoms): 18 s (18 k-points) and 42 s (24 k-points, spin-polarised) on 4 vCPUs (Intel Xeon).", "r²SCAN+rVV10 single point (14 atoms, 96 k-points): 10 s on 16 vCPUs (Intel Xeon).", "r²SCAN+rVV10 relaxation (14 atoms, 24 k-points, 6 steps): 6 s on 16 vCPUs (AMD EPYC).", "r²SCAN+rVV10 single point with band energies (14 atoms, 24 k-points, bands at 73 k-points): 16 s on 16 vCPUs (Intel Xeon).", "r²SCAN+rVV10 single point with band energies (14 atoms, 24 k-points, bands at 5 k-points): 22 s on 4 vCPUs (Intel Xeon).", "r²SCAN+rVV10+SOC single point with band energies (14 atoms, 18 k-points, bands at 14 k-points): 11 s on 16 vCPUs (Intel Xeon).", "Together these used 18 vCPU-minutes."]}}